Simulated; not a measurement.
{"formula": "C10H8O6Zn", "space_group": "C2/c", "property": "dielectric response", "method": {"name": "r²SCAN perturbation theory for the field, and r²SCAN+rVV10 finite displacements for the vibrations, at 0 K", "program": "dft"}, "notes": ["Harmonic stretches of bonds to H lie several per cent above the real ones.", "Any group that turns in the real crystal, and would add to the static permittivity, is held here in one orientation.", "The indices and the reflectance, at normal incidence, hold well below the gap and above the vibrations, and the polarisability is by Clausius and Mossotti's relation. A single permittivity is a mean over directions, and the single index and the reflectance follow from the mean electronic permittivity. The principal indices are listed lowest first, and the birefringence is their spread.", "Tensors have x along a and y in the plane of a and b, and a Born tensor is that of the atom at its site's listed position, with a row for each direction of the field. An element's sites are numbered in the structure's order.", "The listed frequencies are harmonic, at Γ and transverse, with each degenerate set given once. Stability away from Γ wasn't calculated.", "The remaining notes are on the crystal's structure and ground state.", "The gap in r²SCAN+rVV10 is typically 20 to 30% too narrow, by our tests."], "caution": "Some of these results are doubtful; see the notes after them.", "structure": {"cell": {"a": 16.44, "b": 8.464, "c": 7.261, "beta": 97.66}, "sites": [["Zn", "4e", 0, 0.0859, 0.25], ["H", "8f", 0.0524, 0.3965, 0.018], ["H", "8f", 0.1393, 0.5078, 0.122], ["H", "8f", 0.1533, 0.3256, 0.0046], ["H", "8f", 0.24, 0.0989, 0.7852], ["C", "8f", 0.0965, 0.128, 0.5945], ["C", "8f", 0.1145, 0.3898, 0.0905], ["C", "8f", 0.1741, 0.1936, 0.5405], ["C", "8f", 0.178, 0.2791, 0.3752], ["C", "8f", 0.2461, 0.1662, 0.6613], ["O", "8f", 0.0278, 0.1641, 0.5037], ["O", "8f", 0.1024, 0.0375, 0.7337], ["O", "8f", 0.1077, 0.3055, 0.2583]], "relaxed_in": "r²SCAN+rVV10", "starting_structure": "a measured one from the Crystallography Open Database"}, "values": {"static_permittivity": 4.08, "electronic_permittivity": 2.83, "ionic_permittivity": 1.25, "refractive_index": 1.68, "principal_refractive_indices": [1.548, 1.674, 1.816], "birefringence": 0.268, "reflectance_below_the_gap": 0.065, "electronic_polarisability_Å3_per_formula_unit": 22.7, "static_permittivity_tensor": [[4.58, 0, 0.01], [0, 3.85, 0], [0.01, 0, 3.81]], "electronic_permittivity_tensor": [[3.26, 0, 0.13], [0, 2.4, 0], [0.13, 0, 2.84]], "born_charges_e": [{"site": "Zn", "mean": 2.4, "tensor": [[2.82, 0, 0.58], [0, 2.06, 0], [-0.37, 0, 2.31]]}, {"site": "H1", "mean": 0.07, "tensor": [[0.05, 0.08, -0.05], [0.07, 0.16, 0.05], [-0.07, 0.04, 0.01]]}, {"site": "H2", "mean": -0.03, "tensor": [[0.03, -0.01, -0.09], [-0.09, -0.08, -0.11], [0.06, -0.02, -0.03]]}, {"site": "H3", "mean": -0.03, "tensor": [[-0.03, 0.1, 0], [0.03, 0.01, 0.04], [0.19, 0, -0.06]]}, {"site": "H4", "mean": 0.15, "tensor": [[0.2, 0.03, 0], [0.02, 0.18, 0.03], [0, 0.06, 0.06]]}, {"site": "C1", "mean": 2.13, "tensor": [[3.06, 0.51, -0.05], [0.73, 1.27, -1.05], [0.29, -1.22, 2.05]]}, {"site": "C2", "mean": 0.63, "tensor": [[0.29, -0.06, 0.07], [0.07, 0.56, -0.42], [-0.22, -0.35, 1.05]]}, {"site": "C3", "mean": -0.37, "tensor": [[-0.94, -0.07, -0.06], [-0.48, -0.14, 0.01], [0.42, 0.1, -0.04]]}, {"site": "C4", "mean": 0.58, "tensor": [[0.82, -0.23, 0.8], [-0.54, 0.07, -0.09], [1.42, -0.04, 0.87]]}, {"site": "C5", "mean": -0.14, "tensor": [[-0.03, -0.14, 0.23], [0.36, -0.19, 0.02], [-0.6, -0.17, -0.22]]}, {"site": "O1", "mean": -1.51, "tensor": [[-2.23, -0.05, -0.69], [-0.1, -0.86, 0.01], [-0.7, 0.23, -1.44]]}, {"site": "O2", "mean": -1.5, "tensor": [[-1.46, -0.42, 0.19], [-0.51, -1.31, 0.85], [0.35, 1.06, -1.72]]}, {"site": "O3", "mean": -1.18, "tensor": [[-1.17, 0.05, -0.64], [0.17, -0.69, 0.57], [-0.95, 0.46, -1.68]]}], "infrared_active_frequencies_cm-1": [53, 64, 96, 107, 114, 118, 133, 140, 167, 172, 188, 202, 229, 240, 257, 274, 286, 290, 345, 389, 436, 443, 465, 467, 475, 480, 600, 608, 626, 628, 766, 769, 820, 820, 876, 877, 915, 916, 1039, 1039, 1151, 1152, 1166, 1166, 1203, 1205, 1223, 1223, 1338, 1340, 1384, 1385, 1417, 1421, 1462, 1465, 1473, 1473, 1485, 1492, 1507, 1509, 1569, 1610, 3004, 3004, 3086, 3087, 3169, 3170, 3207, 3208], "permittivity_that_each_adds": [0.0, 0.02, 0.15, 0.1, 0.1, 0.01, 0.05, 0.13, 0.04, 0.06, 0.01, 0.01, 0.0, 0.0, 0.02, 0.07, 0.01, 0.04, 0.02, 0.08, 0.0, 0.01, 0.01, 0.0, 0.0, 0.0, 0.01, 0.0, 0.0, 0.0, 0.03, 0.0, 0.01, 0.01, 0.01, 0.0, 0.0, 0.0, 0.02, 0.01, 0.0, 0.0, 0.0, 0.0, 0.0, 0.0, 0.01, 0.02, 0.01, 0.04, 0.0, 0.0, 0.05, 0.01, 0.0, 0.0, 0.0, 0.0, 0.0, 0.01, 0.0, 0.0, 0.05, 0.01, 0.0, 0.0, 0.0, 0.0, 0.0, 0.0, 0.0, 0.0], "other_optical_frequencies_cm-1": [57, 74, 87, 89, 119, 126, 139, 147, 159, 161, 165, 198, 216, 231, 251, 283, 290, 316, 331, 342, 353, 362, 398, 430, 439, 469, 472, 511, 515, 690, 691, 704, 705, 721, 722, 814, 814, 818, 821, 900, 905, 1001, 1002, 1090, 1091, 1168, 1168, 1206, 1206, 1273, 1273, 1291, 1291, 1420, 1428, 1462, 1463, 1475, 1477, 1490, 1493, 1527, 1554, 1593, 1599, 1642, 1643, 3003, 3003, 3086, 3086, 3170, 3170, 3209, 3209], "highest_polar_longitudinal_frequency_cm-1": 3208}, "ground_state": {"method": "r²SCAN+rVV10", "program": "dft", "energy_above_hull_meV_per_atom": 234, "magnetic_order": "none"}, "notes_on_the_results": {"notes": ["Of the 1.25 that the ions add to the mean permittivity, 0.15 comes from the vibration at 96 cm⁻¹ (kinetic energy 56% C, 20% O and 15% H), 0.13 from that at 140 cm⁻¹ (48% O, 33% Zn and 17% C) and 0.10 from that at 114 cm⁻¹ (40% O, 32% C and 22% Zn). The polar vibrations' mean frequency, weighted by what each adds and taken over inverse squares, is 157 cm⁻¹. That leaves out those under 96 cm⁻¹, which together add only 0.02.", "The lowest optical vibration's kinetic energy is 53% C, 21% O, 14% Zn and 12% H, and the highest one's 92% H.", "The lowest vibration at Γ, at 53 cm⁻¹, is too near zero to tell whether the crystal would distort.", "The structure's symmetry forbids piezoelectricity."], "on_the_method": {"known_error": "In our tests against measurements, in r²SCAN, electronic permittivities of main-group and closed-shell compounds were typically 4% too high (65 crystals), and static ones under 20 were 4% off (85, mostly measured at room temperature), but no tested crystal was molecular or hydrogen-bonded."}}, "run_times": {"this_property": ["r²SCAN+rVV10 finite-difference Γ-point phonons with their ground state (50 atoms, 32 k-points): 11 min on 16 vCPUs (Intel Xeon).", "r²SCAN DFPT permittivity and Born charges with their ground state (50 atoms, 32 k-points, further k-points of its own for the field's response): 46 s on 16 vCPUs (Intel Xeon).", "Together these used 3.2 vCPU-hours."]}}